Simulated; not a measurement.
{"material": "amorphous SiO₂/largely crystalline HfO₂ with an oxide layer of 50% Ce and 50% Mg", "family": "dipole layers between amorphous silica and largely crystalline hafnia", "design": {"dopant": "Ce", "codopant": "Mg", "share": 50}, "added_cations_1e14_per_cm2": {"Ce": 3.63, "Mg": 3.63}, "method": "Learned potentials made this structure. NEP89 quenched the two films, and PET-MAD relaxed them, and then, with every mass set to 25 u, melted the middle of the stack at 5000 K, held it at 3200 K for 4.5 ps, cooled it to 1400 K in 9 ps and then to 100 K, and relaxed it. r²SCAN at 500 eV (PAW, Γ point, dipole correction) then relaxed it for up to 12 steps, towards 0.12 eV/Å. Atoms tagged 0 stayed where the potentials put them, and those tagged 2 moved as one body. The undoped stacks' and crystalline oxides' values were calculated beforehand in the DFT code, with the same PAW files. A threshold shift is the vacuum step of a blank, which is the same stack with a layer of HfO₂, less this stack's.", "check_against_measurements": "This method missed its check: for six elements, differences between mean shifts were 0.32 V off, where 0.25 was allowed and predicting no change gives 0.44. That supports a large change's direction, and not its size. The other quantities are unchecked. No measured shift was compared for Ce.", "limits": "There is no silicon channel, gate metal or fixed charge, and the layer was put at the interface by hand. The potentials have no explicit long-range electrostatics. PET-MAD's energies favour large dipoles more than r²SCAN's do, so it probably exaggerates differences between layers. The slab's free faces can set its gap. The melt's height is fixed by an assumed volume for each oxide, which the added thickness mostly repeats.", "note": "This is one small glass. Its step scatters from glass to glass by 0.6 to 1.2 V, depending on the layer, so only the mean of many is a prediction. A state's shares are as the DFT code divides it among the atoms, and another division would give other shares.", "zero_of_the_shifts": "The blank only adds HfO₂ to HfO₂, which should shift nothing, yet its vacuum step lies 0.26 ± 0.05 V from that of the stack with no layer, for an unknown cause. So the zero of these shifts is unsure by about that much, and those from the blank were mostly more negative than the measured ones.", "threshold_shift_of_all_cells_V": {"mean": -0.422, "standard_error": 0.064, "cells": 125, "mean_from_the_stack_with_no_layer": -0.147}, "r2SCAN": {"vacuum_step_hafnia_less_silica_eV": -1.343, "slab_gap_eV": 1.306, "highest_filled_state_shares": {"O": 0.96, "Si": 0.0, "Hf": 0.04, "Ce": 0.0, "Mg": 0.0}, "lowest_empty_state_shares": {"O": 0.04, "Si": 0.0, "Hf": 0.0, "Ce": 0.96, "Mg": 0.0}, "threshold_shift_V": -0.302, "largest_force_left_eV_per_angstrom": 0.093, "dopants": {"Ce": {"effective_coordination_number": 5.07, "oxygen_bond_angstrom": 2.238, "share_of_its_oxygens_on_Si": 0.32, "share_of_its_oxygens_on_Hf": 0.68}, "Mg": {"effective_coordination_number": 4.04, "oxygen_bond_angstrom": 1.999, "share_of_its_oxygens_on_Si": 0.4, "share_of_its_oxygens_on_Hf": 0.8}}, "Si_O_Si_bridges": 42, "oxygens_on_one_Si": 12, "O_O_bonds": 0}, "structure_from_the_learned_potentials": {"cell_angstrom": [10.5, 10.5, 29.0], "elements": "O Si Si O O Si Si O O Si O O Si O O O O O Si O O O O O O O O O Si O O Si O O O Si Si O O O Si O O O Si O O Si O O Si Si Si O Si O O O O Si O O Si Si Si O Si Si O O O O O O Hf O Hf Hf O O O O Hf Hf O Hf O O O O O O Hf Hf O O Hf Hf O O Hf O O Hf Hf O O O O Hf Hf O O Hf O O Hf O O O O O Hf O O Hf O Hf O Hf O O O O Hf O O O Hf O O O O Hf O O Ce O Ce O Mg O Ce O O O Ce Mg O O Mg Mg O O", "tags": "01110100000101101000111101010101000000001111011110100011100101011101100111221122212122111222121122112212222111121121112212121211122222121122112111111111111111111111", "positions_angstrom": [[0.079, 10.281, 7.796], [0.203, 5.285, 13.669], [7.227, 5.581, 11.065], [1.077, 3.808, 9.997], [1.404, 2.57, 7.592], [7.088, 3.455, 9.24], [5.028, 10.358, 7.16], [2.867, 2.865, 5.482], [10.083, 4.404, 7.815], [9.795, 4.608, 6.204], [2.537, 8.238, 8.564], [8.394, 2.806, 9.956], [1.362, 2.436, 5.97], [6.542, 9.302, 10.882], [4.921, 0.874, 11.052], [9.0, 10.304, 5.636], [7.88, 7.071, 10.983], [5.268, 10.115, 8.739], [1.043, 3.939, 8.392], [8.203, 4.44, 5.853], [8.622, 9.142, 9.301], [5.711, 5.606, 11.706], [2.892, 4.783, 11.692], [0.742, 8.979, 10.331], [4.459, 1.349, 6.856], [7.496, 3.571, 15.394], [0.972, 0.906, 5.58], [3.89, 9.15, 10.911], [0.024, 10.211, 6.158], [6.191, 6.856, 14.856], [4.045, 9.175, 6.627], [5.636, 2.19, 11.597], [6.815, 3.069, 7.636], [0.403, 8.743, 5.637], [2.076, 5.134, 7.997], [9.358, 0.05, 8.848], [3.682, 5.298, 8.219], [0.218, 3.483, 5.443], [10.279, 6.094, 5.754], [7.656, 1.917, 5.517], [4.149, 5.796, 11.353], [3.685, 7.067, 12.248], [9.588, 6.377, 14.006], [4.61, 2.758, 12.742], [0.621, 7.326, 6.377], [4.083, 5.659, 9.734], [7.026, 1.832, 12.36], [5.167, 9.966, 10.348], [9.093, 9.273, 11.824], [2.228, 7.192, 6.166], [10.445, 10.05, 11.289], [4.264, 2.882, 6.328], [7.805, 0.562, 6.382], [8.265, 0.832, 7.927], [1.466, 5.074, 10.974], [5.828, 3.054, 10.234], [7.187, 5.069, 9.503], [6.435, 10.212, 6.378], [4.238, 3.925, 7.585], [3.682, 8.684, 12.47], [4.31, 6.599, 7.465], [1.345, 6.489, 10.208], [3.308, 7.849, 7.175], [4.289, 2.591, 14.331], [1.148, 7.804, 9.269], [9.899, 0.713, 10.208], [7.058, 3.302, 6.065], [8.014, 8.658, 10.747], [4.861, 9.229, 13.438], [5.545, 3.432, 5.448], [0.199, 7.421, 7.962], [0.296, 5.039, 12.058], [9.983, 0.221, 19.939], [4.477, 3.581, 19.951], [4.218, 3.704, 22.031], [0.337, 3.706, 23.505], [10.375, 7.887, 17.481], [5.759, 3.518, 16.659], [5.634, 5.458, 21.548], [3.104, 5.453, 21.743], [2.778, 0.202, 23.554], [7.025, 7.415, 19.497], [6.882, 1.953, 23.131], [0.29, 4.598, 18.241], [8.356, 5.454, 21.743], [6.883, 8.952, 23.131], [6.633, 0.217, 19.255], [6.609, 2.636, 18.272], [4.128, 2.21, 17.479], [8.028, 7.202, 23.555], [5.587, 3.706, 23.503], [5.631, 1.956, 21.546], [2.028, 1.97, 16.807], [1.633, 8.951, 23.133], [1.736, 3.895, 16.574], [8.392, 1.341, 16.607], [1.633, 5.452, 23.134], [4.22, 7.204, 22.032], [0.628, 0.996, 15.599], [9.076, 4.051, 19.39], [1.633, 1.953, 23.131], [0.337, 0.206, 23.504], [5.518, 1.884, 15.129], [9.47, 3.704, 22.031], [9.469, 7.205, 22.031], [0.336, 7.208, 23.507], [0.382, 1.957, 21.548], [3.314, 7.494, 15.737], [10.45, 2.556, 17.624], [9.371, 10.22, 15.634], [3.664, 5.279, 19.366], [3.105, 8.952, 21.743], [2.927, 1.783, 14.706], [7.999, 5.931, 18.684], [8.028, 0.202, 23.554], [4.915, 8.853, 17.575], [9.487, 2.843, 15.71], [1.476, 6.411, 17.25], [2.778, 7.2, 23.556], [3.104, 1.955, 21.742], [4.06, 7.276, 19.748], [8.355, 8.954, 21.743], [5.719, 8.904, 19.401], [2.779, 3.703, 23.557], [9.939, 6.501, 18.984], [9.469, 0.204, 22.03], [9.447, 9.704, 17.551], [5.062, 1.731, 19.232], [1.508, 8.781, 18.535], [4.218, 0.204, 22.03], [5.586, 0.208, 23.504], [0.384, 5.458, 21.549], [8.355, 1.955, 21.741], [5.586, 7.207, 23.507], [2.864, 5.479, 15.93], [0.383, 8.957, 21.547], [9.024, 1.503, 14.117], [1.929, 1.074, 18.558], [6.884, 5.452, 23.133], [5.634, 8.957, 21.548], [4.19, 5.136, 17.469], [9.562, 4.774, 16.553], [8.029, 3.702, 23.556], [1.445, 10.227, 19.797], [8.467, 7.16, 17.017], [0.177, 8.614, 15.539], [5.572, 8.696, 15.392], [7.466, 9.809, 15.02], [9.117, 2.67, 12.001], [6.782, 5.163, 17.307], [7.112, 1.193, 14.276], [10.281, 3.763, 14.055], [7.961, 5.803, 15.319], [0.548, 0.531, 12.371], [4.254, 4.069, 15.078], [4.076, 0.026, 19.924], [8.627, 1.473, 18.714], [3.134, 7.955, 17.73], [8.05, 4.577, 12.046], [1.608, 5.833, 14.284], [1.699, 0.485, 13.876], [1.671, 7.83, 14.566], [2.308, 9.119, 13.242], [1.902, 4.563, 19.359]]}, "structure_after_r2SCAN": {"cell_angstrom": [10.5, 10.5, 29.0], "elements": "O Si Si O O Si Si O O Si O O Si O O O O O Si O O O O O O O O O Si O O Si O O O Si Si O O O Si O O O Si O O Si O O Si Si Si O Si O O O O Si O O Si Si Si O Si Si O O O O O O Hf O Hf Hf O O O O Hf Hf O Hf O O O O O O Hf Hf O O Hf Hf O O Hf O O Hf Hf O O O O Hf Hf O O Hf O O Hf O O O O O Hf O O Hf O Hf O Hf O O O O Hf O O O Hf O O O O Hf O O Ce O Ce O Mg O Ce O O O Ce Mg O O Mg Mg O O", "tags": "01110100000101101000111101010101000000001111011110100011100101011101100111221122212122111222121122112212222111121121112212121211122222121122112111111111111111111111", "positions_angstrom": [[0.079, 10.281, 7.796], [0.186, 5.219, 13.592], [7.212, 5.547, 11.063], [1.086, 3.771, 9.982], [1.404, 2.57, 7.592], [7.065, 3.425, 9.227], [5.028, 10.358, 7.16], [2.867, 2.865, 5.482], [10.083, 4.404, 7.815], [9.795, 4.608, 6.204], [2.537, 8.238, 8.564], [8.37, 2.773, 9.934], [1.362, 2.436, 5.97], [6.55, 9.316, 10.877], [4.805, 0.795, 11.045], [9.0, 10.304, 5.636], [7.836, 7.051, 10.968], [5.268, 10.115, 8.739], [1.043, 3.939, 8.392], [8.203, 4.44, 5.853], [8.622, 9.134, 9.291], [5.7, 5.526, 11.706], [2.878, 4.724, 11.671], [0.739, 8.946, 10.32], [4.459, 1.349, 6.856], [7.539, 3.454, 15.312], [0.972, 0.906, 5.58], [3.913, 9.005, 10.836], [0.024, 10.211, 6.158], [6.188, 6.711, 14.795], [4.045, 9.175, 6.627], [5.584, 2.108, 11.512], [6.815, 3.069, 7.636], [0.403, 8.743, 5.637], [2.076, 5.134, 7.997], [9.358, 0.05, 8.848], [3.682, 5.298, 8.219], [0.218, 3.483, 5.443], [10.279, 6.094, 5.754], [7.656, 1.917, 5.517], [4.143, 5.726, 11.353], [3.69, 6.986, 12.27], [9.599, 6.328, 13.946], [4.586, 2.724, 12.645], [0.621, 7.326, 6.377], [4.087, 5.644, 9.734], [6.987, 1.734, 12.239], [5.15, 9.912, 10.328], [9.088, 9.237, 11.808], [2.228, 7.192, 6.166], [10.44, 10.008, 11.265], [4.264, 2.882, 6.328], [7.805, 0.562, 6.382], [8.265, 0.832, 7.927], [1.463, 5.043, 10.947], [5.782, 2.963, 10.15], [7.157, 5.032, 9.508], [6.435, 10.212, 6.378], [4.238, 3.925, 7.585], [3.695, 8.606, 12.405], [4.31, 6.599, 7.465], [1.363, 6.47, 10.202], [3.308, 7.849, 7.175], [4.319, 2.48, 14.224], [1.156, 7.78, 9.259], [9.889, 0.696, 10.214], [7.058, 3.302, 6.065], [8.002, 8.636, 10.727], [4.873, 9.199, 13.341], [5.545, 3.432, 5.448], [0.199, 7.421, 7.962], [0.261, 5.001, 11.985], [10.068, 0.0, 19.748], [4.574, 3.378, 19.752], [4.314, 3.476, 21.829], [0.432, 3.478, 23.303], [10.419, 7.722, 17.379], [5.795, 3.377, 16.546], [5.73, 5.23, 21.346], [3.2, 5.225, 21.541], [2.874, -0.026, 23.351], [7.08, 7.218, 19.36], [6.978, 1.724, 22.929], [0.339, 4.43, 18.147], [8.451, 5.226, 21.541], [6.979, 8.724, 22.929], [6.712, -0.001, 19.078], [6.667, 2.401, 18.082], [4.157, 2.05, 17.33], [8.123, 6.974, 23.353], [5.683, 3.478, 23.301], [5.727, 1.728, 21.344], [2.063, 1.836, 16.664], [1.729, 8.723, 22.93], [1.736, 3.754, 16.404], [8.448, 1.176, 16.44], [1.729, 5.224, 22.931], [4.315, 6.976, 21.83], [0.638, 0.863, 15.45], [9.15, 3.847, 19.297], [1.728, 1.725, 22.929], [0.433, -0.022, 23.302], [5.572, 1.77, 14.975], [9.566, 3.475, 21.829], [9.565, 6.977, 21.829], [0.432, 6.98, 23.305], [0.478, 1.729, 21.345], [3.344, 7.361, 15.613], [10.492, 2.394, 17.497], [9.42, 10.058, 15.502], [3.715, 5.062, 19.214], [3.201, 8.724, 21.541], [2.977, 1.646, 14.616], [8.06, 5.722, 18.597], [8.124, -0.026, 23.352], [4.952, 8.688, 17.42], [9.509, 2.727, 15.615], [1.525, 6.253, 17.16], [2.873, 6.972, 23.354], [3.2, 1.727, 21.54], [4.12, 7.075, 19.56], [8.45, 8.726, 21.541], [5.786, 8.7, 19.235], [2.875, 3.474, 23.354], [9.997, 6.339, 18.906], [9.564, -0.024, 21.828], [9.446, 9.542, 17.414], [5.132, 1.528, 19.048], [1.552, 8.615, 18.399], [4.314, -0.024, 21.828], [5.682, -0.02, 23.302], [0.48, 5.23, 21.346], [8.451, 1.726, 21.539], [5.682, 6.979, 23.304], [2.885, 5.332, 15.805], [0.479, 8.729, 21.345], [9.008, 1.428, 13.947], [1.967, 0.854, 18.363], [6.979, 5.224, 22.93], [5.729, 8.728, 21.346], [4.224, 4.988, 17.32], [9.601, 4.628, 16.483], [8.125, 3.474, 23.353], [1.562, 10.05, 19.661], [8.515, 6.982, 16.939], [0.232, 8.462, 15.459], [5.559, 8.553, 15.27], [7.514, 9.639, 14.879], [9.078, 2.605, 11.978], [6.804, 4.993, 17.244], [7.114, 0.983, 14.11], [10.241, 3.701, 13.966], [7.982, 5.673, 15.237], [0.563, 0.473, 12.339], [4.275, 3.944, 14.968], [4.132, -0.19, 19.722], [8.694, 1.222, 18.556], [3.181, 7.755, 17.63], [8.041, 4.546, 12.036], [1.613, 5.714, 14.188], [1.752, 0.382, 13.78], [1.714, 7.708, 14.457], [2.322, 9.038, 13.166], [1.992, 4.261, 19.178]]}, "run_times": ["melt and quench of 2 cells with the learned potential PET-MAD, 64 runs (164 atoms): 2,116 to 5,305 s each on 4 vCPUs (AMD EPYC, Intel Xeon).", "r²SCAN relaxation, 128 runs (164 atoms): 418 to 20,547 s each on 16 vCPUs (AMD EPYC, Intel Xeon).", "HSE06 single point, 4 runs (164 atoms): 503 to 865 s each on 16 vCPUs (AMD EPYC, Intel Xeon)."]}